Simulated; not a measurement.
{"formula": "InNb4Te4Se4", "space_group": "R3m", "property": "orbital make-up of the electronic states", "method": {"name": "r²SCAN+rVV10, with Löwdin's projections of the states", "program": "our DFT code", "known_error": "In our tests on 61 crystals, our DFT code and VASP agreed within 0.05 eV on a centre and 1 point on a share nine times in ten, but another choice of orbitals often changes a share by 10 to 60% of itself, and typically moves a centre by 0.1 eV, or by 0.3 for an early metal's d and 0.7 for a metal's p."}, "notes": ["Our DFT code projects the states on free atoms' orbitals, made orthogonal by Löwdin's method, and our own script averages over energy, so counts and shares are approximate.", "A shell's centre is the mean energy of the middle 80% of its filled states, over all its element's atoms, and its marks are the means around their 10% and 90% points. Its count includes its share of the bonds, so a formally empty shell has one too.", "Energies are from the valence-band top, and states are counted down to −17 eV. A shell may have gaps between its marks, so its centre is a mean and needn't be a level. Weight in a distant band can pull a mark far out, and the centre too.", "The shares of the highest filled and the lowest empty state are means over any states that are degenerate with them. Those within 0.3 eV can differ, since a flatter band nearby can outweigh that state.", "The rest of the states lies in shells that aren't named, such as most elements' outer s, or in no orbital, as between the atoms. Most metals' empty p shells aren't projected on, so their neighbours' counts and shares take in part of that weight.", "These states are calculated without spin–orbit coupling, which would split In 5p, Se 4p and Te 5p.", "The remaining notes are on the crystal's structure and ground state.", "Without a U, the gap in r²SCAN+rVV10 of a compound with moments on an open d shell can be several times too narrow.", "r²SCAN+rVV10 can choose the wrong magnetic order, or give one to a crystal that really has none."], "caution": "The crystal's structure or ground state is in some doubt; see the notes after the results.", "values": {"filled_shells": {"In 5s": {"electrons_per_atom": 1.1, "centre_eV": -6.51, "lower_mark_eV": -11.7, "upper_mark_eV": -2.6}, "In 5p": {"electrons_per_atom": 1.8, "centre_eV": null, "lower_mark_eV": null, "upper_mark_eV": -0.9}, "Nb 4d": {"electrons_per_atom": 4.1, "centre_eV": -2.33, "lower_mark_eV": null, "upper_mark_eV": -0.3}, "Te 5s": {"electrons_per_atom": 1.7, "centre_eV": -11.14, "lower_mark_eV": -12.1, "upper_mark_eV": -8.2}, "Te 5p": {"electrons_per_atom": 4.3, "centre_eV": -2.66, "lower_mark_eV": -5.2, "upper_mark_eV": -0.9}, "Se 4p": {"electrons_per_atom": 4.3, "centre_eV": -3.25, "lower_mark_eV": -4.6, "upper_mark_eV": -1.6}}, "shares_within_0.3_eV_of_the_valence_band_top_percent": {"Nb 4d": 80, "Se 4p": 9, "Te 5p": 7, "In 5p": 1, "the rest": 3}, "shares_within_0.3_eV_of_the_conduction_band_bottom_percent": {"Nb 4d": 82, "Se 4p": 9, "Te 5p": 3, "In 5p": 1, "the rest": 4}, "shares_of_the_highest_filled_state_percent": {"Nb 4d": 73, "Te 5p": 11, "Se 4p": 9, "In 5p": 2, "Te 5s": 1, "the rest": 5}, "shares_of_the_lowest_empty_state_percent": {"Nb 4d": 77, "Se 4p": 9, "In 5p": 5, "Te 5p": 3, "Te 5s": 1, "the rest": 5}, "other_spins_edge_below_the_valence_band_top_eV": 0.18, "other_spins_edge_above_the_conduction_band_bottom_eV": 0.07, "top_and_bottom_have_opposite_spins": true}, "structure": {"cell": {"a": 7.802, "c": 19.55}, "sites": [["In", "3a", 0, 0, 0], ["Nb", "3a", 0, 0, 0.3922], ["Nb", "9b", 0.2074, 0.7926, 0.1954], ["Te", "3a", 0, 0, 0.1372], ["Te", "9b", 0.1847, 0.8153, 0.9468], ["Se", "3a", 0, 0, 0.6261], ["Se", "9b", 0.1685, 0.8315, 0.4497]], "relaxed_in": "r²SCAN+rVV10", "starting_structure": "a calculated one, made by putting other elements into a structure from the Materials Project or the Crystallography Open Database and relaxing it with the learned potential PET-OMat"}, "ground_state": {"method": "r²SCAN+rVV10", "program": "our DFT code", "energy_above_hull_meV_per_atom": 20, "magnetic_order": "ferromagnetic", "kind_of_order_is_decided_in_this_method": false}, "notes_on_the_results": {"notes": ["Part of In 5p lies far down, among the s bands, which pull its lower mark down to −11.2 eV, and can pull its centre too, which comes out at −4.92 eV, so neither is given as a value.", "Part of Nb 4d lies far down, among the s bands, which pull its lower mark down to −6.6 eV, so that isn't given as a value.", "The remaining notes are on the crystal's structure and ground state.", "The crystal's relaxation began in space group F-43m with 13 atoms in the primitive cell, and didn't keep that symmetry.", "The magnetic order is undecided, since the orders that were compared may have ended in different structures or states."]}, "run_times": {"this_property": ["Our DFT code, r²SCAN+rVV10 single point with density of states (13 atoms, 5×5×5 k-mesh, 9×9×9 k-mesh for the density of states, spin-polarised): 1.8 min on 16 vCPUs (AMD EPYC)."]}}